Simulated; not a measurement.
{"formula": "MgSn2Se4", "space_group": "C2/m", "property": "relaxed structure and formation energy", "method": {"name": "r²SCAN+rVV10", "program": "dft"}, "notes": ["A learned potential took the relaxation's first steps, and DFT finished it. No distortion of lower symmetry was looked for, except any that an order of spins or orbitals brings, so the crystal may be unstable against one.", "The values with spin–orbit coupling rest on a further run, with no atom moved. All the others leave it out.", "The hull is built from a list of measured and predicted phases of these elements, in the same method. Most of those were relaxed by a learned potential and then loosely by DFT, which in a few left the potential's cell as it was.", "A label such as Se1 counts that element's sites, in the structure's order.", "The formation energy is relative to hcp Mg, grey Sn and trigonal Se.", "Our list of phases has no other structure of this formula, so none was compared."], "caution": "Some of these results are doubtful; see the notes after them.", "structure": {"cell": {"a": 13.996, "b": 4.118, "c": 6.479, "beta": 110.24}, "sites": [["Mg", "2a", 0, 0, 0], ["Sn", "4i", 0.2874, 0, 0.3071], ["Se", "4i", 0.0764, 0, 0.4546], ["Se", "4i", 0.3686, 0, 0.9937]], "relaxed_in": "r²SCAN+rVV10", "before_relaxation": {"source": "a calculated one from the Alexandria database", "space_group": "C2/m", "cell": {"a": 14.024, "b": 4.186, "c": 6.584, "beta": 110.06}, "sites": [["Mg", "2a", 0, 0, 0], ["Sn", "4i", 0.2862, 0, 0.3051], ["Se", "4i", 0.0778, 0, 0.4548], ["Se", "4i", 0.3691, 0, 0.9927]]}}, "values": {"formation_energy_eV_per_atom": -0.653, "energy_above_hull_meV_per_atom": 95, "cohesive_energy_eV_per_atom": 3.45, "band_gap_eV": 0.48, "gap_is_direct": false, "least_direct_gap_eV": 0.77, "density_g_per_cm3": 5.48, "volume_Å3_per_atom": 25.03, "magnetic_order": "none", "formation_energy_with_spin_orbit_eV_per_atom": -0.647, "band_gap_with_spin_orbit_eV": 0.48, "least_direct_gap_with_spin_orbit_eV": 0.77, "dimensions_of_bonding": 3, "is_polar": false, "nearest_neighbours_Å": {"Se–Se": 2.41, "Sn–Se": 2.65, "Mg–Se": 2.75}, "neighbours": {"Mg": "6 Se (4 at 2.75 and 2 at 2.76 Å) [MgSe₆ octahedron, angles 83 to 97°]", "Sn": "6 Se at 2.65 to 3.40 Å [SnSe₆ octahedron, uneven bonds, angles 72 to 109°]", "Se1": "1 Se at 2.41 Å, 1 Mg at 2.76 Å and 3 Sn (2 at 2.87 and 1 at 3.40 Å)", "Se2": "3 Sn (1 at 2.65 and 2 at 3.14 Å) and 2 Mg at 2.75 Å"}, "shortest_distances_of_other_pairs_Å": {"Sn–Sn": 3.66, "Mg–Sn": 3.82}, "lowest_mixture_of_other_formulas": [{"formula": "SnSe2", "space_group": "P-3m1", "share_of_atoms": 0.429, "formation_energy_eV_per_atom": -0.443, "structure_is_from": "the Materials Project"}, {"formula": "MgSe", "space_group": "Fm-3m", "share_of_atoms": 0.286, "formation_energy_eV_per_atom": -1.473, "structure_is_from": "the Materials Project"}, {"formula": "SnSe", "space_group": "Pnma", "share_of_atoms": 0.286, "formation_energy_eV_per_atom": -0.478, "structure_is_from": "the Materials Project"}], "energy_above_that_mixture_meV_per_atom": 95}, "notes_on_the_results": {"notes": ["With a gap as narrow as this crystal's, r²SCAN+rVV10 can put the wrong valley lowest, as it does in Ge.", "Through its 6 Se, Mg shares faces with 2 Sn, edges with 2 Mg, and corners with 12 Sn. Through its 6 Se, Sn shares a face with 1 Mg, edges with 6 Sn, and corners with 6 Mg.", "The strongest bonds, judged by their lengths, form a three-dimensional network, which would be layers without the Sn–Se bonds of 3.14 Å or more.", "No moments survive from a start with parallel spins.", "The band gap is indirect, from a point near k = (0, 0.25, 0) to a point near k = (1, 0.45, −0.48). The least direct gap lies at a point near k = (0.03, 0.25, 0.09). Here k is in the reciprocal axes of the conventional cell.", "In r²SCAN+rVV10, a gap as narrow as this crystal's is often half the real one, or less."], "on_the_method": {"known_error": "On compounds with a large volume per atom in our tests, it missed measured formation enthalpies by 0.06 eV per atom and volumes by 1.7% on average. Its competing phases and elements may have used any of our builds. Put on one zero, their energies agreed within 0.13 meV per atom in nine of ten, but about one magnetic run in fifty ended in another state."}}, "run_times": {"relaxation_and_ground_state": ["The learned potential PET-MAD, first guess at the structure, which DFT may not use (7 atoms): 11 s on 4 vCPUs (AMD EPYC).", "r²SCAN+rVV10 single point, 2 runs (7 atoms): 7 s (72 k-points) and 11 s (60 k-points, spin-polarised) on 4 vCPUs (AMD EPYC).", "r²SCAN+rVV10 relaxation, 2 runs (7 atoms): 12 s (120 k-points, 11 steps) and 13 s (243 k-points, 6 steps) on 16 vCPUs (AMD EPYC).", "r²SCAN+rVV10 single point with band energies (7 atoms, 135 k-points, bands at 206 k-points): 10 s on 16 vCPUs (AMD EPYC).", "r²SCAN+rVV10 single point with band energies, 4 runs (7 atoms, 135 k-points): from 10 s (bands at 15 k-points) to 13 s (bands at 30 k-points) on 4 vCPUs (AMD EPYC), summing to 46 s.", "r²SCAN+rVV10+SOC single point with band energies (7 atoms, 72 k-points, bands at 15 k-points): 8 s on 16 vCPUs (AMD EPYC).", "Together these used 16 vCPU-minutes."]}}